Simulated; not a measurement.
{"formula": "HfS2", "space_group": "P6_3/mmc", "property": "vacancy", "of": {"defect": "S vacancy", "charge": 0}, "method": {"name": "r²SCAN+rVV10 supercell, relaxed in a fixed cell", "program": "dft", "known_error": "In 25 pure metals the vacancy's energy was 0.3 eV from the measured one on average and up to 1.1 eV off, and five vacancies other than O's in compounds with a gap were 0.2 to 1.1 eV too low; no alloy or metallic compound was checked, and of magnetic compounds only two oxides, whose O vacancies were 0.3 and 0.9 eV too high."}, "notes": ["It is in a supercell of 72 atoms that repeats every 12.6 Å.", "In the compound the chemical potential of S is at most its element's, and wherever it is lower, the vacancy costs less by as much.", "This functional tends to spread electrons that may really be localised, with a distortion and a deep level, and no starting structure was made to localise a single one.", "Only the neutral defect was calculated, though in a crystal with a gap a charged one may cost less.", "The values leave out spin–orbit coupling.", "The remaining notes are on the crystal's structure and ground state.", "The gap in r²SCAN+rVV10 is typically 20 to 30% too narrow, by our tests."], "caution": "Some of these results are doubtful; see the notes after them.", "values": {"formation_energy_with_its_atom_put_in_its_element_eV": 3.99, "the_same_with_no_atom_moved_eV": 4.59, "element_as": "orthorhombic S₈ (space group Fddd)", "change_of_net_moment_muB": 0.0}, "structure": {"cell": {"a": 3.63, "c": 12.9}, "sites": [["Hf", "2a", 0, 0, 0], ["S", "4f", "1/3", "2/3", 0.1114]], "relaxed_in": "r²SCAN+rVV10", "starting_structure": "a calculated one from the Alexandria database"}, "ground_state": {"method": "r²SCAN+rVV10", "program": "dft", "energy_above_hull_meV_per_atom": 26, "magnetic_order": "none"}, "notes_on_the_results": {"notes": ["Another defect let the crystal relax to a form that is 11 meV per atom lower, so the crystal is unstable at 0 K, and these numbers are for the undistorted form.", "Relaxing moves the nearest atoms: 3 Hf by 0.38 Å outwards.", "The crystal's gap in r²SCAN+rVV10 is 1.35 eV, and the vacancy leaves 2.0 electrons in the conduction band or near it. Electrons or holes crowd the band of so small a cell, and an estimate of that, 0.09 eV, has been taken off the energy. Even so, the vacancy's energy can lie 0.5 eV from a lone one's.", "A learned potential (PET-OMat) gave DFT its first guess, and found no other low minimum by pushing the atoms around this vacancy. From the undistorted crystal, DFT reached the same energy.", "The remaining notes are on the crystal's structure and ground state.", "The crystal lies 26 meV per atom above another structure of this formula, in space group P-3m1."]}, "run_times": {"this_property": ["The learned potential PET-OMat, relaxations of a supercell with a vacancy (71 atoms, 1 defect position): 32 s on 16 vCPUs (AMD EPYC).", "r²SCAN+rVV10 relaxation in a fixed cell, 3 runs (2×2×2 k-mesh): from 30 s (71 atoms, 5 steps) to 91 s (71 atoms, 11 steps) on 16 vCPUs (Intel Xeon), summing to 3.1 min.", "r²SCAN+rVV10 single point, 6 runs (71 atoms): from 24 s (2×2×2 k-mesh) to 1.9 min (2×2×2 k-mesh, spin-polarised) on 16 vCPUs (Intel Xeon), summing to 7.6 min.", "r²SCAN+rVV10 single point, 2 runs (6 atoms): 9 s (96 k-points) and 11 s (324 k-points) on 4 vCPUs (Intel Xeon).", "Together these used 3.0 vCPU-hours.", "Its runs, timed or not, include those on the perfect crystal, but not any shared ones behind its element's energy."]}}